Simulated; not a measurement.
{"formula": "PbO2", "space_group": "C2/m", "property": "Seebeck coefficient against doping and temperature", "of": {"carriers": "holes"}, "method": {"name": "Boltzmann equation at a constant relaxation time, on r²SCAN's bands with spin–orbit coupling", "program": "The DFT code and BoltzTraP2 26.3.1", "known_error": "In our tests on six undoped semimetals at 300 K, it had the wrong sign in four, and missed the measured coefficients by 9 to 177 μV/K. In later tests with the DFT code on ScAs and WSi₂, whose bands overlap by over 1 eV, it had the right signs, and missed their small coefficients by up to 7 μV/K. In our tests on 18 doped crystals with gaps under 1 eV in r²SCAN, it missed 76 measured coefficients by 24 μV/K in the median, and nine in ten by under 100."}, "notes": ["BoltzTraP2 interpolated the bands from 289 k-points that symmetry leaves distinct, and misses further points near the edges by about 1 meV.", "The undoped values hang on the gap, and the coefficient above all on the assumption that electrons and holes have the same relaxation time.", "Each mass is that of one parabolic band with as many holes and the same conductivity or Seebeck coefficient. Those are of the holes alone, and count the undoped crystal's own among them.", "The values without an axis are for grains of all orientations side by side. In so low a symmetry the axes are the conductivity's principal ones, which are found anew at each doping and temperature.", "While one sign of carrier conducts, the coefficient depends on how the relaxation time changes with energy, and not on its length. The second set of values has scattering in proportion to the density of states, which in doped crystals missed measurements by more, nearly always falling short, and sometimes had the wrong sign.", "Doping only moves the Fermi level in the static crystal's bands, which is crude at 10²¹ per cm³. Phonon drag and polarons are left out, and whether the crystal can be so doped or so heated isn't calculated."], "caution": "Some of these results are doubtful; see the notes after them.", "values": {"net_doping_per_cm3": [1e+18, 1e+19, 1e+20, 1e+21], "seebeck_coefficient_microvolt_per_K": {"300 K": [-146, 80, 271, 143], "600 K": [-110, -100, 94, 199], "900 K": [-100, -99, -58, 188]}, "seebeck_coefficient_with_scattering_by_density_of_states_microvolt_per_K": {"300 K": [-186, -254, -92, 40], "600 K": [-111, -121, -188, -173], "900 K": [-87, -91, -121, -220]}, "seebeck_coefficient_by_axis_microvolt_per_K": {"best conducting": {"300 K": [-109, 160, 269, 141], "600 K": [-85, -68, 159, 199], "900 K": [-80, -76, -12, 198]}, "second": {"300 K": [-164, 38, 283, 152], "600 K": [-119, -112, 69, 203], "900 K": [-108, -107, -74, 186]}, "third": {"300 K": [-181, -53, 254, 131], "600 K": [-133, -133, -26, 193], "900 K": [-118, -120, -111, 150]}}, "conductivity_over_relaxation_time_1e18_per_ohm_m_s": {"300 K": [0.33, 0.22, 1.0, 8.7], "600 K": [2.4, 2.1, 1.5, 7.1], "900 K": [5.6, 5.3, 3.9, 6.1]}, "conductivity_over_relaxation_time_by_axis_1e18_per_ohm_m_s": {"best conducting": {"300 K": [0.41, 0.33, 1.8, 15], "600 K": [2.7, 2.5, 2.2, 12], "900 K": [6.2, 5.9, 4.7, 9.9]}, "second": {"300 K": [0.33, 0.2, 0.83, 7.8], "600 K": [2.5, 2.2, 1.5, 6.5], "900 K": [6.0, 5.7, 4.1, 5.7]}, "third": {"300 K": [0.25, 0.13, 0.41, 3.3], "600 K": [1.9, 1.6, 0.89, 2.7], "900 K": [4.5, 4.3, 2.9, 2.7]}}, "undoped_seebeck_coefficient_microvolt_per_K": {"300 K": -158, "600 K": -110, "900 K": -101}, "undoped_seebeck_coefficient_with_scattering_by_density_of_states_microvolt_per_K": {"300 K": -174, "600 K": -110, "900 K": -87}, "undoped_seebeck_coefficient_by_axis_microvolt_per_K": {"best conducting": {"300 K": -130, "600 K": -87, "900 K": -80}, "second": {"300 K": -172, "600 K": -119, "900 K": -108}, "third": {"300 K": -183, "600 K": -133, "900 K": -118}}, "undoped_conductivity_over_relaxation_time_1e18_per_ohm_m_s": {"300 K": 0.37, "600 K": 2.4, "900 K": 5.6}, "undoped_conductivity_over_relaxation_time_by_axis_1e18_per_ohm_m_s": {"best conducting": {"300 K": 0.45, "600 K": 2.8, "900 K": 6.2}, "second": {"300 K": 0.37, "600 K": 2.5, "900 K": 6.1}, "third": {"300 K": 0.28, "600 K": 1.9, "900 K": 4.6}}, "undoped_carriers_of_each_sign_per_cm3": {"300 K": 2.7e+18, "600 K": 1.9e+19, "900 K": 4.9e+19}, "fermi_level_below_the_valence_band_top_eV": {"300 K": [-0.1, -0.07, 0.0, 0.08], "600 K": [-0.18, -0.17, -0.09, 0.04], "900 K": [-0.27, -0.26, -0.19, -0.02]}, "conductivity_mass_in_electron_masses": {"300 K": [2.7, 2.7, 2.8, 3.2], "600 K": [3.7, 3.7, 3.7, 4.0], "900 K": [4.8, 4.8, 4.9, 5.2]}, "seebeck_mass_in_electron_masses": {"300 K": [3.8, 3.8, 4.0, 5.7], "600 K": [4.9, 4.9, 4.9, 5.1], "900 K": [4.7, 4.7, 4.7, 4.6]}, "highest_power_factor_over_relaxation_time_1e10_W_per_m_K2_s": {"300 K": 18, "600 K": 28, "900 K": 21}, "doping_at_that_power_factor_per_cm3": {"300 K": 1e+21, "600 K": 1e+21, "900 K": 1e+21}, "seebeck_coefficient_at_that_power_factor_microvolt_per_K": {"300 K": 143, "600 K": 199, "900 K": 188}, "gap_of_these_bands_eV": 0.09}, "structure": {"cell": {"a": 15.581, "b": 3.396, "c": 5.018, "beta": 95.19}, "sites": [["Pb", "2a", 0, 0, 0], ["Pb", "4i", 0.3413, 0, 0.4544], ["O", "4i", 0.0903, 0, 0.351], ["O", "4i", 0.2335, 0, 0.7183], ["O", "4i", 0.4302, 0, 0.149]], "relaxed_in": "r²SCAN", "starting_structure": "a calculated one from the Open Quantum Materials Database"}, "ground_state": {"method": "r²SCAN", "program": "dft", "energy_above_hull_meV_per_atom": 45, "magnetic_order": "none"}, "notes_on_the_results": {"notes": ["The undoped crystal's own electrons and holes change the coefficient by 10 μV/K or more up to 10¹⁹ per cm³ at 300 K, up to 10²⁰ at 600 K and up to 10²¹ at 900 K, and the second set's often at heavier doping and lower temperature too. Those values, of which some even have their sign reversed, hang on the gap, and on giving electrons and holes the same relaxation time. r²SCAN usually makes a gap too narrow. HSE06 gives these bands a gap of 0.77 eV.", "The bands have a gap of 0.09 eV, against a gap of 0.07 eV without spin–orbit coupling. A narrow gap or an overlap can change much with the method, and these results with it.", "Within 0.3 eV of their top, the valence bands have maxima at the zone-boundary point k = (1, 0, 0) (one valley), at the zone-boundary point k = (0.5, 0.5, −0.5) (2 valleys, 0.09 eV lower), at a point near k = (0.01, 0.49, −0.5) (2 valleys, 0.18 eV lower) and at a point near k = (0.01, 0.06, 0) (2 valleys, 0.27 eV lower). Here k is in the reciprocal axes of the conventional cell. Valleys with a barrier of under 15 meV between them count as one.", "The highest power factor is sought among the dopings of 10¹⁷ to 10²¹ per cm³ that give the coefficient the carriers' own sign, and leave the Fermi level within 0.5 eV of the gap. At 300, 600 and 900 K it is still rising at one of those limits.", "The remaining notes are on the crystal's structure and ground state.", "The crystal's relaxation moved far from the starting structure.", "The crystal lies 45 meV per atom above another structure of this formula, a measured one (COD 9014175) in space group P4_2/mnm.", "In r²SCAN, a gap as narrow as this crystal's is often half the real one, or less."]}, "run_times": {"this_property": ["r²SCAN+SOC single point with band energies, 4 runs (9 atoms, 384 k-points): from 20 s (bands at 42 k-points) to 39 s (bands at 86 k-points) on 16 vCPUs (Intel Xeon), summing to 2.0 min.", "BoltzTraP2, band interpolation and Boltzmann transport (9 atoms, 9 bands, 289 irreducible k-points): 19 s on 4 vCPUs (AMD EPYC).", "BoltzTraP2, band interpolation and search for valleys (9 atoms, 9 bands, 289 irreducible k-points): 14 s on 4 vCPUs (AMD EPYC).", "Together these used 34 vCPU-minutes."]}}